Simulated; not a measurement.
{"formula": "Mg2Ge", "space_group": "Fm-3m", "property": "the elastic constants, and the bulk, shear and Young's moduli", "method": {"name": "small strains, starting from the crystal as relaxed in r²SCAN", "program": "our DFT code", "run_in": "r²SCAN", "as_run": ["Our DFT code strained the relaxed crystal, in r²SCAN."], "in_general": "The cell is strained slightly along each independent direction, its atoms are relaxed, and the elastic constants are read from the stresses, in the ground state's own method and magnetic order. The moduli are Hill's means for a dense polycrystal at 0 K. They say how a perfect crystal gives at first, and nothing of when it yields or breaks. Our DFT code, VASP or ABINIT gives the forces and stresses, and our own scripts fit the constants to them. Outside our DFT code they also relax the atoms, and they correct VASP's stress for its cutoff."}, "notes": ["Our DFT code strained the relaxed crystal, in r²SCAN."], "structure": {"cell": {"a": 6.367}, "sites": [["Mg", "8c", 0.25, 0.25, 0.25], ["Ge", "4a", 0, 0, 0]], "relaxed_in": "r²SCAN", "starting_structure": "a measured one from the Crystallography Open Database"}, "values": {"bulk_modulus_in_GPa": 56, "shear_modulus_in_GPa": 50, "Young's_modulus_in_GPa": 115}, "notes_on_the_results": {"notes": ["Elastic constants in GPa (atoms relaxed under strains of about 1%): C₁₁ = 124, C₁₂ = 21.5, C₄₄ = 48.5.", "A polycrystal, by Hill's mean: bulk modulus 55.8 GPa, shear modulus 49.6 GPa, Young's modulus 115 GPa, Poisson's ratio 0.16."]}, "run_times": {"this_calculation": ["Our DFT code, r²SCAN relaxation in a fixed cell for the elastic constants, 2 runs (3 atoms, 16×16×16 k-mesh, 3 steps): 21 to 27 s each on 16 vCPUs (Intel Xeon)."]}}